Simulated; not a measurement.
{"film": "hydrogenated amorphous silicon, with 10% H", "guest": "Au", "charge": "0", "method": "Plane-wave PAW DFT in our DFT code, at Γ, in fixed periodic cells with one added atom of the guest. Many starts were proposed by a learned potential, and r²SCAN found every structure here, with a cutoff of 330 eV, coarse grids and a held total spin. Energies are single points at those structures, with a free spin and the program's search for lower electronic states, in r²SCAN, r²SCAN+rVV10 and PBEsol at 570 eV, and in HSE06 and DD-PBE0 at 510 eV. (The cutoffs are smooth, and the program's warnings quote their upper ends, 10% higher.) Another method may prefer another site, spin or path than r²SCAN's. DD-PBE0 is PBE0 with 1/ε∞ of exact exchange, here 0.09. A full shell with a wide gap was tested for a magnetic state only in r²SCAN. There is no spin–orbit coupling, and no thermal or zero-point term. A cell's highest filled and lowest empty Kohn–Sham levels are given where they lie at the guest, shifted for its images, which can put them outside the gap.", "cells": "The film is modelled by 6 periodic cells, with no surface, which were chosen from 20 for a low energy, a wide gap and few dangling bonds. First learned NEP potentials quenched them from the melt at a median rate of about 20 K/ps and a chosen density, with springs against gas molecules, and the learned PET-MAD-S 1.6 annealed those. r²SCAN, in an earlier build of our DFT code, then aged each by keeping whichever of over 100 local disturbances lowered it, and r²SCAN+rVV10 relaxed it to zero stress. This record uses 3 of them.", "check_against_measurements": "This has only loose comparisons, with trap-limited diffusion in amorphous silicon without hydrogen. r²SCAN's barriers of Cu⁺, Ag⁺ and Li⁺ are 9%, 27% and 41% under those, and neutral Au's is 29% over. In the method's main check, which it missed, singly charged ions' barriers in SiO₂ and As₂Se₃ were about a quarter too low.", "known_errors": "Cells' barriers scatter by a median 21% of their mean. A missed chain leaves a barrier too high, and a missed site too low. Searched twice as hard from another seed, 11 barriers under 2.8 eV moved by a mean of 7% (37% at worst). Higher ones are usually too high: 11 moved by a mean of 12% (39% at worst), mostly downwards. The RPA, at r²SCAN's structures, differed from 113 full shells' barriers by a mean of 4%, and VASP's r²SCAN from 14 barriers by 1%. In cells four times as large, 9 barriers at charge +1 moved by a mean of 1.4%, and 3 other saddles weren't found again. Real films have rarer and deeper traps, and other defects, than a few small cells do.", "film_alone": {"atoms_in_a_cell": {"H": 12, "Si": 108}, "density_g_per_cm3": 2.16, "r²SCAN_permittivity_at_Γ_as_a_median_of_three_cells": {"static": 11.52, "optical": 11.04}, "gap_at_Γ_eV": {"r²SCAN": 1.27, "r²SCAN+rVV10": 1.26, "PBEsol": 1.04, "HSE06": 1.65, "DD-PBE0": 1.51}}, "definitions": "A cell's barrier is the highest top on the lowest chain of hops found that takes the guest from its lowest site to a site at least 10 Å away, and counts from the lowest site. The search, in r²SCAN, pulled the guest from the low sites in many directions, ran elastic bands between some of them, converged the saddles that mattered, and relaxed to both sides of each. The other methods were run only at the first site and r²SCAN's one or two highest tops, so they can miss their own highest. It's that atom's own barrier, with no field and no other defect. The charge is the whole cell's, and the barrier has no correction for its images. The film's strain energy is that of its atoms as they stand, with the guest taken away, over the untouched film. Its lasting change compares the last site with the first, each emptied and relaxed. Two of the film's atoms count as bonded up to 0.33 Å over their covalent radii's sum, unless both are Si, Ge, B or P and they share two or more N, O or C neighbours. A bond is listed as broken or made only if their distance also changes by over 0.5 Å, and a metal's contacts with metals, Si or Ge aren't listed.", "this_charge's_mean_energy_over_the_stablest_at_mid-gap_eV": {"r²SCAN": 0.1, "HSE06": 0.09}, "mean_barrier_eV": {"r²SCAN+rVV10": 1.77, "PBEsol": 1.47, "HSE06": 1.77, "DD-PBE0": 1.64}, "methods_spread_percent_of_r²SCAN's": 18, "methods_agree_on_the_cells'_order": true, "rates": {"about": "log₁₀ of the rate a second of such a move, from each method's mean barrier, with an assumed prefactor of 10¹³ a second, no field, and the film and the charge unchanged. An error of 0.2 eV is 1.5 powers of ten at 400 °C.", "100 °C": {"r²SCAN": -11.3, "r²SCAN+rVV10": -10.9, "PBEsol": -6.9, "HSE06": -10.9, "DD-PBE0": -9.1, "r²SCAN's_slowest_and_fastest_cells": [-20.6, -5.5]}, "400 °C": {"r²SCAN": -0.5, "r²SCAN+rVV10": -0.3, "PBEsol": 2.0, "HSE06": -0.3, "DD-PBE0": 0.7, "r²SCAN's_slowest_and_fastest_cells": [-5.6, 2.7]}}, "by_cell": {"cell 1": {"search": "66 pulls and 5 bands met 62 sites and 0 converged saddles, in 5,401 force calls, of which the last 4,163 gained little or nothing.", "barrier_eV": {"r²SCAN": 2.49, "r²SCAN+rVV10": 2.46, "PBEsol": 1.96, "HSE06": 2.38, "DD-PBE0": 2.23}, "r²SCAN": {"lowest_site": {"film's_bonds_changed": {"broken": {"Si–Si": 3}, "made": {"Si–Si": 1}}, "neighbours_Å": "Si 2.36, Si 2.41, Si 2.43, Si 2.59", "cell's_moment_μB": 1.0, "guest's_Hirshfeld_moment_μB": 0.01, "film's_strain_energy_eV": 1.6, "atoms_within_3.6_Å_of_the_guest_xyz": "Si -0.04 0.88 -2.19; Si 0.01 -2.41 -0.05; Si -0.55 -0.02 2.37; Si 0.01 2.56 -0.39; Si 1.71 -0.30 2.92; Si -1.98 2.72 0.90"}, "highest_top": {"distance_from_the_lowest_site_Å": 7.6, "film's_bonds_changed_since_then": {"broken": {"Si–Si": 1}, "made": {"Si–Si": 3}}, "neighbours_Å": "Si 2.45, Si 2.50, Si 2.51, Si 2.59, Si 2.86, Si 2.88, Si 3.07", "cell's_moment_μB": 1.0, "guest's_Hirshfeld_moment_μB": 0.07, "film's_strain_energy_eV": 0.75, "atoms_within_3.6_Å_of_the_guest_xyz": "Si 0.29 2.42 -0.31; Si -1.87 -1.25 1.07; Si -0.48 -2.41 -0.50; Si 2.15 1.15 0.88; Si 0.92 -1.45 -2.28; Si -0.50 0.57 2.78; Si -1.24 2.38 1.49; Si 2.79 -1.10 0.68; Si -0.81 1.88 -2.31; Si 1.27 -2.89 0.97; Si -3.58 0.08 0.11"}, "hops": [{"top_eV": 2.35, "top_is": "the highest point of a pull or a band, as no saddle converged", "neighbours_at_the_top_Å": "Si 2.44, Si 2.48, Si 2.53, Si 2.54, Si 2.63", "next_site_eV": 0.6, "neighbours_there_Å": "Si 2.35, Si 2.44, Si 2.60, Si 2.75, Si 2.77", "guest_moves_Å": 3.0, "film's_largest_move_Å": 1.9}, {"top_eV": 0.83, "top_is": "the highest point of a pull or a band, as no saddle converged", "neighbours_at_the_top_Å": "Si 2.36, Si 2.37, Si 2.61, Si 2.79, Si 2.80, Si 2.83", "next_site_eV": 0.64, "neighbours_there_Å": "Si 2.35, Si 2.40, Si 2.43, Si 2.63", "guest_moves_Å": 1.8, "film's_largest_move_Å": 1.0}, {"top_eV": 2.49, "top_is": "the highest point of a pull or a band, as no saddle converged", "neighbours_at_the_top_Å": "Si 2.45, Si 2.50, Si 2.51, Si 2.59, Si 2.86, Si 2.88, Si 3.07", "next_site_eV": 1.96, "neighbours_there_Å": "Si 2.37, Si 2.44, Si 2.48, Si 2.72, Si 2.73, Si 2.87, Si 2.95", "guest_moves_Å": 6.5, "film's_largest_move_Å": 1.2, "lesser_sites_passed": 1}], "film's_bonds_changed_at_the_end": {"broken": {"Si–Si": 2}, "made": {"Si–Si": 3}}, "lasting_change_in_the_film_eV": -0.74}}, "cell 2": {"search": "218 pulls and 16 bands met 67 sites and 3 converged saddles, in 11,779 force calls, of which the last 3,970 gained little or nothing.", "barrier_eV": {"r²SCAN": 1.37, "r²SCAN+rVV10": 1.36, "PBEsol": 1.1, "HSE06": 1.38, "DD-PBE0": 1.26}, "r²SCAN": {"lowest_site": {"film's_bonds_changed": {"broken": {"Si–Si": 1}}, "neighbours_Å": "Si 2.37, Si 2.45, Si 2.49, Si 2.50", "cell's_moment_μB": 1.0, "guest's_Hirshfeld_moment_μB": 0.12, "film's_strain_energy_eV": 1.15, "atoms_within_3.6_Å_of_the_guest_xyz": "Si 0.17 2.32 -0.47; Si -0.24 -1.23 2.11; Si 2.37 -0.08 -0.75; Si -2.38 -0.53 0.57; Si 2.00 -2.34 -1.08; Si 1.39 -2.77 1.25; Si 0.69 0.58 3.27; H -1.47 2.54 1.88"}, "highest_top": {"distance_from_the_lowest_site_Å": 8.6, "film's_bonds_changed_since_then": {"made": {"Si–Si": 1}}, "neighbours_Å": "Si 2.47, Si 2.47, Si 2.62, Si 2.62, Si 2.66, Si 2.69, Si 2.84", "cell's_moment_μB": 1.0, "guest's_Hirshfeld_moment_μB": 0.09, "film's_strain_energy_eV": 0.3, "atoms_within_3.6_Å_of_the_guest_xyz": "Si 0.10 -1.49 1.96; Si 0.19 0.09 -2.46; Si 1.38 1.89 -1.17; Si 0.16 2.50 0.78; Si -1.72 -1.99 0.41; Si 0.70 0.87 2.45; Si -0.62 -2.12 -1.78; Si -2.06 2.77 0.05"}, "hops": [{"top_eV": 0.88, "top_is": "the highest point of a pull or a band, as no saddle converged", "neighbours_at_the_top_Å": "Si 2.42, Si 2.53, Si 2.56, Si 2.56, Si 2.76", "next_site_eV": 0.35, "neighbours_there_Å": "Si 2.37, Si 2.49, Si 2.53, Si 2.60, Si 2.74", "guest_moves_Å": 3.2, "film's_largest_move_Å": 0.9}, {"top_eV": 1.21, "neighbours_at_the_top_Å": "Si 2.47, Si 2.51, Si 2.70, Si 2.72, Si 2.74, Si 2.87, Si 2.88, Si 2.91", "next_site_eV": 0.2, "neighbours_there_Å": "Si 2.44, Si 2.44, Si 2.46, Si 2.50, Si 2.74", "guest_moves_Å": 4.8, "film's_largest_move_Å": 0.9, "lesser_sites_passed": 4}, {"top_eV": 1.0, "top_is": "the highest point of a pull or a band, as no saddle converged", "neighbours_at_the_top_Å": "Si 2.48, Si 2.53, Si 2.54, Si 2.56, Si 2.97, Si 3.02", "next_site_eV": 0.74, "neighbours_there_Å": "Si 2.41, Si 2.45, Si 2.45, Si 2.46", "guest_moves_Å": 3.5, "film's_largest_move_Å": 0.6, "lesser_sites_passed": 2}, {"top_eV": 1.37, "neighbours_at_the_top_Å": "Si 2.47, Si 2.47, Si 2.62, Si 2.62, Si 2.66, Si 2.69, Si 2.84", "next_site_eV": 0.47, "neighbours_there_Å": "Si 2.42, Si 2.54, Si 2.57, Si 2.73", "guest_moves_Å": 4.6, "film's_largest_move_Å": 0.9, "lesser_sites_passed": 1}], "film's_bonds_changed_at_the_end": {"broken": {"Si–Si": 1}, "made": {"Si–Si": 1}}, "lasting_change_in_the_film_eV": 0.0}}, "cell 3": {"search": "228 pulls and 22 bands met 146 sites and 5 converged saddles, in 19,102 force calls, of which the last 1,933 gained little or nothing.", "barrier_eV": {"r²SCAN+rVV10": 1.5, "PBEsol": 1.36, "DD-PBE0": 1.43}, "r²SCAN": {"lowest_site": {"film's_bonds_changed": {"broken": {"Si–Si": 5}, "made": {"Si–Si": 4}}, "neighbours_Å": "H 2.10, Si 2.43, Si 2.46, Si 2.48, Si 2.54", "cell's_moment_μB": 1.0, "guest's_Hirshfeld_moment_μB": 0.09, "film's_strain_energy_eV": -0.32, "atoms_within_3.6_Å_of_the_guest_xyz": "H -1.63 0.41 -1.26; Si 0.03 2.31 0.78; Si -0.68 -0.08 2.36; Si 0.98 -1.36 -1.84; Si 2.46 -0.57 -0.26; Si 1.35 -1.20 2.92"}, "highest_top": {"distance_from_the_lowest_site_Å": 6.7, "film's_bonds_changed_since_then": {"broken": {"Si–Si": 1}, "made": {"Si–Si": 1}}, "neighbours_Å": "Si 2.43, Si 2.49, Si 2.54, Si 2.66", "cell's_moment_μB": 1.0, "guest's_Hirshfeld_moment_μB": 0.01, "film's_strain_energy_eV": -0.05}, "hops": [{"top_eV": 1.4, "top_is": "the highest point of a pull or a band, as no saddle converged", "neighbours_at_the_top_Å": "Si 2.45, Si 2.47", "next_site_eV": 0.87, "neighbours_there_Å": "Si 2.49, Si 2.65, Si 2.86, Si 2.97, Si 3.00", "guest_moves_Å": 4.1, "film's_largest_move_Å": 0.4, "lesser_sites_passed": 1}, {"top_eV": 1.2, "top_is": "the highest point of a pull or a band, as no saddle converged", "neighbours_at_the_top_Å": "Si 2.31, Si 2.50", "next_site_eV": 0.96, "neighbours_there_Å": "H 1.87, H 2.06, Si 2.31, Si 2.45", "guest_moves_Å": 1.9, "film's_largest_move_Å": 0.5}, {"top_eV": 1.53, "neighbours_at_the_top_Å": "H 2.02, Si 2.41, Si 2.52, Si 3.06", "next_site_eV": 1.23, "neighbours_there_Å": "Si 2.52, Si 2.73, Si 2.74, Si 2.75, Si 2.87", "guest_moves_Å": 2.8, "film's_largest_move_Å": 0.6, "lesser_sites_passed": 1}, {"neighbours_at_the_top_Å": "Si 2.43, Si 2.49, Si 2.54, Si 2.66", "next_site_eV": 0.46, "neighbours_there_Å": "Si 2.48, Si 2.50, Si 2.56, Si 2.57, Si 2.69, Si 2.72", "guest_moves_Å": 4.9, "film's_largest_move_Å": 1.0, "lesser_sites_passed": 2}, {"top_eV": 1.34, "top_is": "the highest point of a pull or a band, as no saddle converged", "neighbours_at_the_top_Å": "Si 2.53, Si 2.53, Si 2.54, Si 2.70, Si 2.80, Si 2.81, Si 3.06", "next_site_eV": 1.04, "neighbours_there_Å": "Si 2.53, Si 2.54, Si 2.57, Si 2.68, Si 2.84, Si 2.90, Si 3.05", "guest_moves_Å": 2.4, "film's_largest_move_Å": 1.1}, {"top_eV": 1.49, "neighbours_at_the_top_Å": "Si 2.42, Si 2.52, Si 2.66, Si 2.67, Si 2.75, Si 2.79, Si 2.90, Si 3.02", "next_site_eV": 0.67, "neighbours_there_Å": "Si 2.41, Si 2.49, Si 2.50, Si 2.66, Si 2.90, Si 3.02", "guest_moves_Å": 3.6, "film's_largest_move_Å": 0.5, "lesser_sites_passed": 1}], "film's_bonds_changed_at_the_end": {"made": {"Si–Si": 1}}, "lasting_change_in_the_film_eV": 0.0}}}, "doubts": ["Some of these results are doubtful; see the notes after them."], "notes_on_the_results": {"doubts": ["At the lowest site in cell 1, in r²SCAN, r²SCAN+rVV10, PBEsol, HSE06 and DD-PBE0, much of the spin lies in the film, away from the guest.", "At the highest top in cell 1, the program questions the state or energy in DD-PBE0 (gap_may_close).", "The highest top in cell 1 is the highest point of a pull or a band, as no saddle converged, so it's rough, and more often too high than too low.", "At the highest top in cell 2, in PBEsol, an electron lies in the film, away from the guest.", "At the highest top in cell 2, the program questions the state or energy in HSE06 and DD-PBE0 (gap_may_close).", "At the highest top in cell 3, in PBEsol, an electron lies in the film, away from the guest.", "At the highest top in cell 3, in r²SCAN, r²SCAN+rVV10, HSE06 and DD-PBE0, much of the spin lies in the film, away from the guest.", "The search in cell 3 was still finding lower chains or sites near its end."]}, "run_times": ["further relaxations at one charge, in r²SCAN at the searches' cutoff, in our DFT code, 3 runs (121 atoms): 191 to 214 s each on one H200.", "a stretch of the search for hops, in r²SCAN at the searches' cutoff, in our DFT code, 3 runs (121 atoms): 1,004 to 3,465 s each on one H200.", "bands that could complete a lower chain, in r²SCAN at the searches' cutoff, in our DFT code, 2 runs (121 atoms): 36 to 61 s each on one H100.", "single points in r²SCAN, with the search for lower states, in our DFT code, 10 runs (120 to 121 atoms): 62 to 569 s each on 8 vCPUs (AMD EPYC).", "single points in r²SCAN, then r²SCAN+rVV10, then PBEsol, with the search for lower states, in our DFT code, 9 runs (121 atoms): 161 to 380 s each on 8 vCPUs (AMD EPYC).", "single points in HSE06, then DD-PBE0, with the search for lower states, in our DFT code, 9 runs (121 atoms): 23 to 66 s each on one H200.", "relaxations of the film with the guest taken out, in r²SCAN at the searches' cutoff, in our DFT code, 3 runs (120 atoms): 891 to 1,106 s each on 4 vCPUs (AMD EPYC)."]}